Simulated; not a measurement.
{"formula": "Li2Nb4O11", "space_group": "C2/m", "property": "Seebeck coefficient against doping and temperature", "of": {"carriers": "holes"}, "method": {"name": "Boltzmann equation at a constant relaxation time, on HSE06's bands with spin–orbit coupling, as our own script fitted them to its levels and r²SCAN's", "program": "The DFT code and BoltzTraP2 26.3.1", "known_error": "In our only tests with gaps over 1 eV in r²SCAN, on three oxides and TiCoSb, whose gaps reach 2.2 eV, it fell short of all 14 measured coefficients, typically by a third. Our checks add no k-points between the lines that a note describes, so a value can occasionally be off by several times what they show, above all where many bands cross near an edge, as in a supercell."}, "notes": ["Each mass is that of one parabolic band with as many holes and the same conductivity or Seebeck coefficient.", "While one sign of carrier conducts, the coefficient depends on how the relaxation time changes with energy, and not on its length. The second set of values has scattering in proportion to the density of states, which in doped crystals missed measurements by more, nearly always falling short, and sometimes had the wrong sign.", "Doping only moves the Fermi level in the static crystal's bands, which is crude at 10²¹ per cm³. Phonon drag and polarons are left out, and whether the crystal can be so doped or so heated isn't calculated.", "The remaining notes are on the crystal's structure and ground state.", "In a wide-gap oxide of Ti, V, Nb, Ta, Mo or W, the gap in r²SCAN+rVV10 is typically 0 to 15% below the measured edge of absorption, by our tests."], "caution": "Some of these results are doubtful; see the notes after them.", "values": {"net_doping_per_cm3": [1e+18, 1e+19, 1e+20, 1e+21], "seebeck_coefficient_microvolt_per_K": {"300 K": [739, 540, 341, 130], "600 K": [774, 576, 376, 173], "900 K": [807, 608, 410, 211]}, "seebeck_coefficient_with_scattering_by_density_of_states_microvolt_per_K": {"300 K": [778, 579, 379, 158], "600 K": [773, 575, 375, 159], "900 K": [781, 583, 383, 176]}, "seebeck_coefficient_by_axis_microvolt_per_K": {"best conducting": {"300 K": [739, 541, 341, 128], "600 K": [762, 563, 364, 156], "900 K": [783, 584, 385, 183]}, "second": {"300 K": [null, null, null, null], "600 K": [977, 778, 580, 374], "900 K": [967, 769, 569, 359]}, "third": {"300 K": [null, null, null, null], "600 K": [null, null, null, 351], "900 K": [945, 746, 547, 339]}}, "conductivity_over_relaxation_time_1e18_per_ohm_m_s": {"300 K": [0.0043, 0.043, 0.43, 4.4], "600 K": [0.0042, 0.042, 0.42, 4.1], "900 K": [0.0037, 0.037, 0.37, 3.5]}, "conductivity_over_relaxation_time_by_axis_1e18_per_ohm_m_s": {"best conducting": {"300 K": [0.013, 0.13, 1.3, 13], "600 K": [0.012, 0.12, 1.2, 11], "900 K": [0.0097, 0.096, 0.96, 8.8]}, "second": {"300 K": [null, null, null, null], "600 K": [0.00051, 0.0051, 0.053, 0.71], "900 K": [0.0011, 0.011, 0.11, 1.3]}, "third": {"300 K": [null, null, null, null], "600 K": [null, null, null, 0.3], "900 K": [0.00042, 0.0042, 0.043, 0.5]}}, "fermi_level_below_the_valence_band_top_eV": {"300 K": [-0.18, -0.12, -0.06, 0.02], "600 K": [-0.38, -0.26, -0.14, 0.0], "900 K": [-0.6, -0.42, -0.24, -0.04]}, "conductivity_mass_in_electron_masses": {"300 K": [6.5, 6.5, 6.5, 6.4], "600 K": [6.7, 6.7, 6.7, 6.8], "900 K": [7.6, 7.6, 7.6, 8.0]}, "seebeck_mass_in_electron_masses": {"300 K": [6.7, 6.7, 6.5, 5.0], "600 K": [4.4, 4.4, 4.3, 3.8], "900 K": [3.8, 3.8, 3.7, 3.5]}, "highest_power_factor_over_relaxation_time_1e10_W_per_m_K2_s": {"300 K": 8.5, "600 K": 12, "900 K": 16}, "doping_at_that_power_factor_per_cm3": {"300 K": 6e+20, "600 K": 9e+20, "900 K": 1e+21}, "seebeck_coefficient_at_that_power_factor_microvolt_per_K": {"300 K": 186, "600 K": 184, "900 K": 211}, "gap_of_these_bands_eV": 4.12}, "structure": {"cell": {"a": 15.496, "b": 3.727, "c": 11.072, "beta": 133.59}, "sites": [["Li", "4i", 0.1476, 0, 0.8539], ["Nb", "4i", 0.1709, 0, 0.1832], ["Nb", "4i", 0.3867, 0, 0.6141], ["O", "2a", 0, 0, 0], ["O", "4i", 0.1585, 0, 0.3914], ["O", "4i", 0.2179, 0, 0.0765], ["O", "4i", 0.3433, 0, 0.4117], ["O", "4i", 0.3391, 0, 0.7653], ["O", "4i", 0.4564, 0, 0.2345]], "relaxed_in": "r²SCAN+rVV10", "starting_structure": "a calculated one from the Alexandria database"}, "ground_state": {"method": "r²SCAN+rVV10", "program": "dft", "energy_above_hull_meV_per_atom": 100, "magnetic_order": "none"}, "notes_on_the_results": {"notes": ["The holes are so heavy that they may hop rather than move in bands, which the calculation assumes.", "The bands are r²SCAN's, corrected by a fit to HSE06's own levels at 42 k-points. Near the edges the fit misses a point that is left out of it by about 2 meV, on average.", "The bands have a gap of 4.12 eV, against a gap of 3.10 eV in r²SCAN with spin–orbit coupling.", "Within 0.3 eV of their top, the valence bands have maxima at the zone-boundary point k = (0.5, 0.5, 0) (one valley), at the zone-boundary point k = (1, 0, 0) (one valley, 0.15 eV lower) and at a point near k = (0.32, 0.32, −0.62) (2 valleys, 0.22 eV lower). Here k is in the reciprocal axes of the conventional cell. Valleys with a barrier of under 15 meV between them count as one. Where two bands cross, the interpolation can make the crossing look like a valley.", "The sums count the calculated bands' states within 1.2 eV of the band edges, with BoltzTraP2's limit on the Fermi function's argument (fd._FD_XMAX) set to 60. For the second set, our script finds the mean squared velocity at each energy in bins of 0.005 meV, on up to eight randomly shifted k-meshes.", "BoltzTraP2 interpolated the bands from 408 k-points that symmetry leaves distinct, and misses further points near the edges by about 1 meV. The crystal's lattice planes lie up to 8.0 Å apart, so each k-point near a band edge was put on a line of 16 across the zone, at right angles to those planes. As a check, the sums were repeated with lines of half as many, and with a Fourier series that is smoother from one line to the next, each time with other random shifts. That changes the given tables of Seebeck coefficients and conductivities by 5% or less, with a coefficient's size taken as at least 86 μV/K and at most 500. Any that it changes by over 5%, or doesn't give, is null, as is an axis's coefficient wherever its conductivity is. So is any mass or power factor that rests on one, or itself changes by over 10%, or whose best doping isn't settled. The values along an axis are null wherever it conducts under 2% as well as the best, since the fit's errors of a few meV can exceed the bands' own dispersion along it.", "The values without an axis are for grains of all orientations side by side. In so low a symmetry the axes are the conductivity's principal ones, which are found anew at each doping and temperature. It can conduct under 5% as well along the second and along the third as it does at best, so the coefficient there is of little use.", "The highest power factor is sought among the dopings of 10¹⁷ to 10²¹ per cm³ that give the coefficient the carriers' own sign, and leave the Fermi level within 0.5 eV of the gap. At 900 K it is still rising at one of those limits.", "The remaining notes are on the crystal's structure and ground state.", "Another structure of this formula, one from the Materials Project in space group C2/c, lies 45 meV per atom below the crystal."]}, "run_times": {"this_property": ["r²SCAN single point (17 atoms, 48 k-points): 7 s on 4 vCPUs (AMD EPYC).", "r²SCAN single point (17 atoms, 160 k-points): 6 s on 16 vCPUs (AMD EPYC).", "r²SCAN single point with band energies (17 atoms, 48 k-points, bands at 105 k-points): 7 s on 16 vCPUs (AMD EPYC).", "r²SCAN single point with band energies (17 atoms, 48 k-points, bands at 39 k-points): 10 s on 4 vCPUs (AMD EPYC).", "r²SCAN+SOC single point with band energies, 5 runs (17 atoms, 48 k-points): from 9 s (bands at 5 k-points) to 26 s (bands at 64 k-points) on 16 vCPUs (AMD EPYC), summing to 92 s.", "Gaussian-process model of a hybrid's correction to the bands, 3 runs: 1 to 2 s each on 4 vCPUs (AMD EPYC), summing to 5 s.", "HSE06+SOC single point with band energies, 2 runs (17 atoms, 24 k-points, light settings): 87 s (bands at 12 k-points) and 92 s (bands at 18 k-points) on 16 vCPUs (AMD EPYC).", "r²SCAN+SOC single point with band energies, 3 runs (17 atoms, 48 k-points, bands at 90 k-points): 24 s to 1.8 min each on 16 vCPUs (Intel Xeon), summing to 3.7 min.", "BoltzTraP2, band interpolation and Boltzmann transport, 3 runs (17 atoms, 11 bands): from 15 s (208 irreducible k-points) to 19 s (408 irreducible k-points) on 4 vCPUs (AMD EPYC), summing to 49 s.", "BoltzTraP2, band interpolation and search for valleys (17 atoms, 11 bands, 144 irreducible k-points): 4 s on 4 vCPUs (AMD EPYC).", "Together these used 2.3 vCPU-hours."]}}